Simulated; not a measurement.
{"formula": "C7H7Cl2CuN7", "space_group": "P-1", "property": "Bader charges", "method": {"name": "r²SCAN+rVV10, with Bader's analysis of the density", "program": "our DFT code", "known_error": "In our tests on over 100 crystals, our DFT code's and VASP's mean charges of an element differed by 0.01 e in the median, and by about 0.3 e at most, in perchlorates, where our DFT code's match a calculation with all the electrons."}, "notes": ["Sites are numbered by element in the order of the structure's list, and are given only where an element's atoms differ by 0.05 e or more.", "A Bader charge is not an oxidation state: in a salt it's usually smaller, and in an alloy it also counts how the atoms share the space.", "Our own script averages the atoms' charges, and gives any maximum of the density on a bond between two like atoms of a non-metal or metalloid to those atoms.", "The remaining notes are on the crystal's structure and ground state.", "Without a U, the gap in r²SCAN+rVV10 of a compound with moments on an open d shell can be several times too narrow.", "r²SCAN+rVV10 can choose the wrong magnetic order, or give one to a crystal that really has none."], "caution": "The crystal's structure or ground state is in some doubt; see the notes after the results.", "values": {"mean_charges_e": {"Cu": 1.08, "C": 0.23, "N": -0.32, "H": 0.12, "Cl": -0.66}, "charges_of_unlike_sites_e": {"C1": 0.31, "C2": 0.53, "C3": 0.0, "C4": -0.01, "C5": 0.31, "C6": 0.51, "C7": -0.04, "N1": -0.43, "N2": -0.16, "N3": -1.32, "N4": 0.13, "N5": 0.14, "N6": -0.15, "N7": -0.42, "Cl1": -0.63, "Cl2": -0.68}, "mean_basin_volumes_Å3": {"Cu": 10.5, "C": 9.5, "N": 13.2, "H": 5.8, "Cl": 33.3}}, "structure": {"cell": {"a": 6.998, "b": 8.844, "c": 10.189, "alpha": 110.16, "beta": 92.14, "gamma": 105.86}, "sites": [["Cu", "2i", 0.1871, 0.1978, 0.2673], ["C", "2i", 0.02, 0.8213, 0.1946], ["C", "2i", 0.2377, 0.8823, 0.2536], ["C", "2i", 0.3365, 0.774, 0.2732], ["C", "2i", 0.3647, 0.9879, 0.6318], ["C", "2i", 0.3803, 0.7007, 0.6208], ["C", "2i", 0.4715, 0.887, 0.6561], ["C", "2i", 0.463, 0.1589, 0.6673], ["N", "2i", 0.0246, 0.0427, 0.8414], ["N", "2i", 0.1881, 0.0768, 0.9112], ["N", "2i", 0.3331, 0.0475, 0.2897], ["N", "2i", 0.332, 0.0897, 0.9743], ["N", "2i", 0.384, 0.526, 0.8674], ["N", "2i", 0.4326, 0.5847, 0.7868], ["N", "2i", 0.491, 0.3547, 0.298], ["H", "2i", 0.014, 0.2942, 0.8994], ["H", "2i", 0.0697, 0.2051, 0.7253], ["H", "2i", 0.2078, 0.9313, 0.5854], ["H", "2i", 0.2257, 0.6697, 0.6417], ["H", "2i", 0.2555, 0.6408, 0.2433], ["H", "2i", 0.3794, 0.6302, 0.5087], ["H", "2i", 0.3816, 0.2382, 0.6461], ["Cl", "2i", 0.0372, 0.3346, 0.1754], ["Cl", "2i", 0.1225, 0.2879, 0.501]], "relaxed_in": "r²SCAN+rVV10", "starting_structure": "a measured one from the Crystallography Open Database"}, "ground_state": {"method": "r²SCAN+rVV10", "program": "our DFT code", "energy_above_hull_meV_per_atom": 389, "magnetic_order": "ferromagnetic", "kind_of_order_is_decided_in_this_method": false}, "notes_on_the_results": {"notes": ["The basins leave out 2% of the cell, where the density is under 0.001 electrons per bohr³.", "The remaining notes are on the crystal's structure and ground state.", "Its volume ends 5% smaller than in the measured structure from which it began. The calculation leaves out thermal and zero-point expansion.", "The magnetic order is undecided, since the lowest states are too close to rank with confidence."]}, "run_times": {"this_property": ["Our DFT code, r²SCAN+rVV10 single point with Bader charges (48 atoms, 80 k-points, spin-polarised): 2.7 min on 16 vCPUs (Intel Xeon)."]}}